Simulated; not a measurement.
{"formula": "MnGeO4", "space_group": "I4_1md", "property": "orbital make-up of the electronic states", "method": {"name": "r²SCAN+U (U = 1.7 eV on Mn), with Löwdin's projections of the states", "program": "our DFT code", "known_error": "In our tests on eleven compounds of Cr to Ni, VASP's U, which acts on other orbitals than our DFT code's, gave the d states 1 to 9 points more of the valence edge, in one made the lowest empty state another band's, and moved the d states' centre up by up to 0.4 eV and the anion's p down by up to 0.6 in the five where those were compared, while another choice of orbitals often changes a share by 10 to 60% of itself."}, "notes": ["Our DFT code projects the states on free atoms' orbitals, made orthogonal by Löwdin's method, and our own script averages over energy, so counts and shares are approximate.", "A shell's centre is the mean energy of the middle 80% of its filled states, over all its element's atoms, and its marks are the means around their 10% and 90% points. Its count includes its share of the bonds, so a formally empty shell has one too.", "What a shell has below the lowest energy that is counted, as in the 2s bands of N, O and F, is left out, so its count can be short.", "Energies are from the valence-band top, and states are counted down to −12 eV, or −17 for Ge 4s. A shell may have gaps between its marks, so its centre is a mean and needn't be a level. Weight in a distant band can pull a mark far out, and the centre too.", "The U lowers the filled states of the shell that it acts on and raises the empty ones, so these figures depend on its size.", "The shares of the highest filled and the lowest empty state are means over any states that are degenerate with them. Those within 0.3 eV can differ, since a flatter band nearby can outweigh that state.", "The rest of the states lies in shells that aren't named, such as most elements' outer s, or in no orbital, as between the atoms. Most metals' empty p shells aren't projected on, so their neighbours' counts and shares take in part of that weight.", "The remaining notes are on the crystal's structure and ground state.", "In our tests on oxides, the gap in r²SCAN with a U missed measured ones by 0.5 eV on average, and was about as often too wide as too narrow.", "r²SCAN+U can choose the wrong magnetic order, or give one to a crystal that really has none."], "structure": {"cell": {"a": 6.217, "c": 5.774}, "sites": [["Mn", "4a", 0, 0, 0], ["Ge", "4a", 0, 0, 0.4986], ["O", "8b", 0, 0.3058, 0.5012], ["O", "8b", 0, 0.3062, 0.9983]], "relaxed_in": "r²SCAN+U (U = 1.7 eV on Mn)", "starting_structure": "a calculated one from the Alexandria database"}, "values": {"filled_shells": {"Mn 3d": {"electrons_per_atom": 4.7, "centre_eV": -4.43, "lower_mark_eV": -6.5, "upper_mark_eV": -1.9}, "Ge 4s": {"electrons_per_atom": 0.6, "centre_eV": -8.3, "lower_mark_eV": -9.6, "upper_mark_eV": -5.0}, "Ge 4p": {"electrons_per_atom": 0.9, "centre_eV": -5.4, "lower_mark_eV": -7.4, "upper_mark_eV": -3.0}, "O 2p": {"electrons_per_atom": 5.0, "centre_eV": -3.39, "lower_mark_eV": -6.8, "upper_mark_eV": -1.0}}, "shares_within_0.3_eV_of_the_valence_band_top_percent": {"O 2p": 98, "Mn 3d": 1, "the rest": 1}, "shares_within_0.3_eV_of_the_conduction_band_bottom_percent": {"Mn 3d": 64, "O 2p": 26, "Ge 4p": 1, "Ge 4s": 1, "the rest": 9}, "shares_of_the_highest_filled_state_percent": {"O 2p": 99, "Mn 3d": 1}, "shares_of_the_lowest_empty_state_percent": {"Mn 3d": 67, "O 2p": 22, "Ge 4p": 1, "Ge 4s": 1, "the rest": 10}}, "ground_state": {"method": "r²SCAN+U", "program": "our DFT code", "energy_above_hull_meV_per_atom": 1, "magnetic_order": "antiferromagnetic"}, "run_times": {"this_property": ["Our DFT code, r²SCAN+U single point with density of states (24 atoms, 75 k-points, 847-point k-mesh for the density of states, spin-polarised): 1.8 min on 16 vCPUs (AMD EPYC)."]}}